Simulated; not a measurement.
{"formula": "NaZrVO5", "space_group": "C2/c", "property": "Bader charges", "method": {"name": "r²SCAN, with Bader's analysis of the density", "program": "our DFT code", "known_error": "In our tests on over 100 crystals, our DFT code's and VASP's mean charges of an element differed by 0.01 e in the median, and by about 0.3 e at most, in perchlorates, where our DFT code's match a calculation with all the electrons."}, "notes": ["Sites are numbered by element in the order of the structure's list, and are given only where an element's atoms differ by 0.05 e or more.", "A Bader charge is not an oxidation state: in a salt it's usually smaller, and in an alloy it also counts how the atoms share the space.", "Our own script averages the atoms' charges, and gives any maximum of the density on a bond between two like atoms of a non-metal or metalloid to those atoms.", "The remaining notes are on the crystal's structure and ground state.", "In a chromate or an alkali metal's vanadate, the gap in r²SCAN can be too wide, as four were by 15 to 23% in our tests."], "structure": {"cell": {"a": 7.123, "b": 9.081, "c": 7.554, "beta": 113.98}, "sites": [["Na", "4e", 0, 0.3245, 0.25], ["Zr", "4a", 0, 0, 0], ["V", "4e", 0, 0.6742, 0.25], ["O", "4e", 0, 0.0756, 0.25], ["O", "8f", 0.0955, 0.2155, 0.6218], ["O", "8f", 0.1849, 0.4393, 0.9045]], "relaxed_in": "r²SCAN", "starting_structure": "a calculated one from the Alexandria database"}, "values": {"mean_charges_e": {"Na": 0.91, "Zr": 2.71, "V": 2.29, "O": -1.18}, "charges_of_unlike_sites_e": {"O1": -1.32, "O2": -1.15, "O3": -1.14}, "mean_basin_volumes_Å3": {"Na": 9.3, "Zr": 10.2, "V": 7.5, "O": 16.9}}, "ground_state": {"method": "r²SCAN", "program": "our DFT code", "energy_above_hull_meV_per_atom": 31, "magnetic_order": "none"}, "run_times": {"this_property": ["Our DFT code, r²SCAN single point with Bader charges (16 atoms, 175 k-points): 14 s on 16 vCPUs (Intel Xeon)."]}}